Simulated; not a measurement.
{"material": "amorphous SiO₂/largely crystalline HfO₂ with an oxide layer of 75% Cs and 25% Pb", "family": "dipole layers between amorphous silica and largely crystalline hafnia", "design": {"dopant": "Cs", "codopant": "Pb", "share": 25}, "added_cations_1e14_per_cm2": {"Cs": 5.44, "Pb": 1.81}, "method": "Learned potentials made this structure. NEP89 quenched the two films, and PET-MAD relaxed them, and then, with every mass set to 25 u, melted the middle of the stack at 5000 K, held it at 3200 K for 4.5 ps, cooled it to 1400 K in 9 ps and then to 100 K, and relaxed it. r²SCAN at 500 eV (PAW, Γ point, dipole correction) then relaxed it for up to 12 steps, towards 0.12 eV/Å. Atoms tagged 0 stayed where the potentials put them, and those tagged 2 moved as one body. The undoped stacks' and crystalline oxides' values were calculated beforehand in the DFT code, with the same PAW files. A threshold shift is the vacuum step of a blank, which is the same stack with a layer of HfO₂, less this stack's.", "check_against_measurements": "This method missed its check: for six elements, differences between mean shifts were 0.32 V off, where 0.25 was allowed and predicting no change gives 0.44. That supports a large change's direction, and not its size. The other quantities are unchecked. No measured shift was compared for Cs. No measured shift was compared for Pb.", "limits": "There is no silicon channel, gate metal or fixed charge, and the layer was put at the interface by hand. The potentials have no explicit long-range electrostatics. PET-MAD's energies favour large dipoles more than r²SCAN's do, so it probably exaggerates differences between layers. The slab's free faces can set its gap. The melt's height is fixed by an assumed volume for each oxide, which the added thickness mostly repeats.", "note": "This is one small glass. Its step scatters from glass to glass by 0.6 to 1.2 V, depending on the layer, so only the mean of many is a prediction. A state's shares are as the DFT code divides it among the atoms, and another division would give other shares.", "zero_of_the_shifts": "The blank only adds HfO₂ to HfO₂, which should shift nothing, yet its vacuum step lies 0.26 ± 0.05 V from that of the stack with no layer, for an unknown cause. So the zero of these shifts is unsure by about that much, and those from the blank were mostly more negative than the measured ones.", "threshold_shift_of_all_cells_V": {"mean": -2.036, "standard_error": 0.105, "cells": 127, "mean_from_the_stack_with_no_layer": -1.767}, "r2SCAN": {"vacuum_step_hafnia_less_silica_eV": 2.449, "slab_gap_eV": 1.346, "highest_filled_state_shares": {"O": 0.9, "Si": 0.0, "Hf": 0.04, "Cs": 0.0, "Pb": 0.05}, "lowest_empty_state_shares": {"O": 0.67, "Si": 0.29, "Hf": 0.0, "Cs": 0.04, "Pb": 0.0}, "threshold_shift_V": -4.066, "largest_force_left_eV_per_angstrom": 0.318, "dopants": {"Cs": {"effective_coordination_number": 3.71, "oxygen_bond_angstrom": 2.923, "share_of_its_oxygens_on_Si": 0.42, "share_of_its_oxygens_on_Hf": 0.58}, "Pb": {"effective_coordination_number": 3.78, "oxygen_bond_angstrom": 2.315, "share_of_its_oxygens_on_Si": 0.12, "share_of_its_oxygens_on_Hf": 0.88}}, "Si_O_Si_bridges": 47, "oxygens_on_one_Si": 2, "O_O_bonds": 0}, "structure_from_the_learned_potentials": {"cell_angstrom": [10.5, 10.5, 30.0], "elements": "O O O O Si O Si O O O O O Si O O Si Si Si O Si Si O O O Si O Si O O Si O O O Si O O O O O Si Si O O Si O O O O O Si Si O O O O O O Si Si O Si O O O Si Si O O Si O O Si O O Hf Hf O O O O O O O O O Hf Hf O Hf O Hf Hf Hf Hf O O Hf O Hf O O O O O O O O Hf Hf O Hf Hf Hf O O O Hf O O O O O O Hf O Hf O O O O O O Hf Hf O O O Hf O O O O Hf Hf Cs Cs O O O Pb O Cs Cs Pb Cs Cs O", "tags": "1011000011011110101110010000111011011111000100010111010000001110010100101121121211222112121112222122121112122222112222212112111112122121111222121111111111111", "positions_angstrom": [[4.651, 7.879, 10.124], [8.443, 6.073, 7.656], [6.186, 5.454, 12.214], [5.485, 9.862, 11.783], [9.724, 2.888, 8.137], [2.887, 0.908, 7.841], [4.263, 3.494, 6.809], [10.034, 6.24, 5.646], [1.009, 9.315, 9.776], [0.911, 0.302, 11.919], [4.219, 4.968, 6.142], [10.354, 6.499, 9.997], [3.392, 1.831, 9.136], [5.247, 5.354, 9.829], [2.594, 6.311, 10.32], [7.697, 0.242, 5.667], [1.041, 1.903, 11.461], [8.454, 5.959, 6.022], [7.296, 1.179, 11.22], [2.07, 4.407, 13.104], [4.853, 5.916, 13.128], [3.634, 6.554, 8.004], [2.22, 6.694, 5.84], [9.888, 2.354, 11.505], [1.938, 1.7, 6.755], [7.77, 4.581, 5.432], [6.352, 8.117, 5.926], [4.83, 7.526, 5.782], [7.906, 5.906, 10.114], [5.976, 0.38, 10.596], [7.39, 3.6, 10.794], [3.028, 2.708, 6.053], [8.914, 8.838, 8.93], [9.188, 5.746, 9.084], [8.655, 2.882, 6.95], [8.97, 1.956, 9.244], [4.524, 7.481, 12.701], [3.624, 4.894, 12.706], [2.06, 1.971, 10.153], [8.404, 2.303, 10.71], [7.491, 9.409, 8.31], [9.236, 10.458, 5.223], [0.541, 7.594, 7.74], [1.456, 9.369, 11.317], [6.641, 9.567, 5.194], [3.904, 3.24, 8.402], [10.012, 4.357, 8.772], [6.55, 9.92, 9.481], [6.643, 8.289, 7.509], [4.041, 6.473, 9.551], [6.631, 5.079, 10.684], [3.036, 9.411, 11.558], [7.672, 0.173, 7.301], [0.976, 7.904, 11.875], [0.144, 10.117, 7.508], [0.609, 8.67, 5.339], [5.844, 3.1, 6.638], [0.024, 8.908, 8.588], [0.727, 7.261, 6.14], [7.322, 1.73, 5.114], [1.132, 6.478, 11.021], [1.769, 2.835, 12.573], [1.04, 5.297, 12.126], [1.306, 0.767, 5.583], [0.179, 10.134, 5.878], [4.441, 8.615, 11.554], [0.671, 2.4, 7.556], [1.8, 4.537, 14.638], [3.73, 6.478, 6.406], [7.495, 7.1, 5.38], [4.693, 1.251, 10.018], [7.357, 3.101, 6.021], [7.468, 1.816, 20.858], [5.008, 0.426, 19.192], [7.372, 7.092, 24.457], [1.015, 3.597, 20.761], [4.916, 3.608, 19.305], [8.52, 1.842, 24.885], [2.337, 0.539, 19.025], [8.846, 3.594, 23.072], [7.699, 10.412, 19.156], [2.445, 3.606, 19.182], [3.27, 5.339, 24.883], [0.872, 3.59, 22.88], [0.833, 8.842, 24.838], [1.118, 0.153, 20.699], [8.907, 1.74, 19.387], [8.521, 8.84, 24.886], [6.383, 3.576, 20.707], [6.121, 3.594, 22.873], [7.857, 3.503, 16.793], [3.679, 1.912, 19.722], [1.109, 7.054, 20.702], [7.372, 3.592, 24.459], [3.276, 8.846, 24.882], [6.08, 8.844, 24.827], [4.712, 8.844, 23.352], [10.17, 3.581, 19.232], [9.964, 8.843, 23.363], [3.275, 1.843, 24.881], [4.988, 8.799, 21.056], [3.591, 3.592, 23.064], [7.473, 5.33, 20.837], [10.185, 7.147, 19.225], [5.081, 6.62, 19.04], [3.596, 7.093, 23.072], [2.244, 1.894, 21.156], [4.711, 1.844, 23.352], [7.375, 0.091, 24.459], [0.831, 1.844, 24.84], [9.963, 1.843, 23.364], [2.125, 3.591, 24.462], [6.3, 0.057, 20.699], [2.144, 8.862, 20.704], [8.844, 7.096, 23.067], [6.075, 5.343, 24.829], [2.125, 7.092, 24.463], [6.122, 7.091, 22.871], [0.874, 7.095, 22.878], [4.976, 5.356, 21.284], [3.595, 0.095, 23.065], [10.189, 5.348, 21.141], [5.863, 3.406, 16.444], [2.13, 0.092, 24.464], [10.227, 8.829, 21.279], [6.282, 7.082, 20.677], [10.184, 0.025, 19.264], [10.199, 1.837, 21.158], [4.987, 1.87, 21.288], [0.827, 5.347, 24.831], [8.76, 5.234, 17.25], [8.518, 5.345, 24.882], [4.709, 5.342, 23.354], [3.634, 5.281, 19.744], [6.079, 1.845, 24.826], [7.483, 8.816, 21.136], [2.225, 5.306, 21.187], [8.904, 5.368, 19.358], [7.643, 3.561, 19.021], [8.848, 0.092, 23.073], [0.874, 0.091, 22.883], [6.123, 0.092, 22.872], [8.916, 8.838, 19.751], [9.959, 5.346, 23.358], [1.203, 2.413, 16.889], [8.956, 5.622, 13.765], [5.248, 5.838, 14.659], [8.848, 1.864, 17.316], [8.234, 3.292, 14.877], [3.595, 8.946, 19.033], [7.714, 7.236, 19.147], [9.376, 0.951, 14.432], [0.9, 6.663, 16.665], [4.444, 4.876, 16.61], [6.366, 8.124, 16.858], [5.68, 2.493, 13.772], [2.347, 6.693, 19.068]]}, "structure_after_r2SCAN": {"cell_angstrom": [10.5, 10.5, 30.0], "elements": "O O O O Si O Si O O O O O Si O O Si Si Si O Si Si O O O Si O Si O O Si O O O Si O O O O O Si Si O O Si O O O O O Si Si O O O O O O Si Si O Si O O O Si Si O O Si O O Si O O Hf Hf O O O O O O O O O Hf Hf O Hf O Hf Hf Hf Hf O O Hf O Hf O O O O O O O O Hf Hf O Hf Hf Hf O O O Hf O O O O O O Hf O Hf O O O O O O Hf Hf O O O Hf O O O O Hf Hf Cs Cs O O O Pb O Cs Cs Pb Cs Cs O", "tags": "1011000011011110101110010000111011011111000100010111010000001110010100101121121211222112121112222122121112122222112222212112111112122121111222121111111111111", "positions_angstrom": [[4.668, 7.831, 10.139], [8.443, 6.073, 7.656], [6.09, 5.405, 12.164], [5.499, 9.827, 11.748], [9.724, 2.888, 8.137], [2.887, 0.908, 7.841], [4.263, 3.494, 6.809], [10.034, 6.24, 5.646], [1.019, 9.326, 9.755], [0.932, 0.298, 11.91], [4.219, 4.968, 6.142], [10.329, 6.555, 9.948], [3.375, 1.83, 9.148], [5.228, 5.31, 9.776], [2.568, 6.33, 10.292], [7.697, 0.242, 5.667], [1.026, 1.906, 11.481], [8.454, 5.959, 6.022], [7.291, 1.146, 11.141], [1.911, 4.46, 13.093], [4.828, 5.897, 13.166], [3.634, 6.554, 8.004], [2.22, 6.694, 5.84], [9.886, 2.34, 11.477], [1.938, 1.7, 6.755], [7.77, 4.581, 5.432], [6.352, 8.117, 5.926], [4.83, 7.526, 5.782], [7.87, 5.889, 10.091], [5.966, 0.364, 10.571], [7.38, 3.58, 10.753], [3.028, 2.708, 6.053], [8.912, 8.851, 8.915], [9.17, 5.739, 9.101], [8.655, 2.882, 6.95], [8.971, 1.957, 9.232], [4.514, 7.479, 12.727], [3.489, 4.972, 12.809], [2.05, 1.968, 10.146], [8.398, 2.285, 10.716], [7.491, 9.409, 8.31], [9.236, 10.458, 5.223], [0.541, 7.594, 7.74], [1.469, 9.374, 11.303], [6.641, 9.567, 5.194], [3.904, 3.24, 8.402], [10.012, 4.357, 8.772], [6.504, 9.905, 9.437], [6.643, 8.289, 7.509], [4.033, 6.449, 9.558], [6.6, 5.05, 10.676], [3.05, 9.396, 11.524], [7.672, 0.173, 7.301], [0.967, 7.919, 11.851], [0.144, 10.117, 7.508], [0.609, 8.67, 5.339], [5.844, 3.1, 6.638], [0.024, 8.908, 8.588], [0.727, 7.261, 6.14], [7.322, 1.73, 5.114], [1.097, 6.493, 10.996], [1.771, 2.866, 12.539], [0.94, 5.265, 12.002], [1.306, 0.767, 5.583], [0.179, 10.134, 5.878], [4.445, 8.58, 11.561], [0.671, 2.4, 7.556], [1.394, 4.573, 14.552], [3.73, 6.478, 6.406], [7.495, 7.1, 5.38], [4.675, 1.238, 10.001], [7.357, 3.101, 6.021], [6.798, 0.282, 20.42], [4.403, -1.152, 18.744], [6.683, 5.476, 24.065], [0.336, 1.941, 20.397], [4.232, 1.956, 18.958], [7.831, 0.226, 24.493], [1.703, -1.173, 18.658], [8.157, 1.978, 22.68], [7.044, 8.85, 18.833], [1.746, 1.955, 18.82], [2.58, 3.723, 24.491], [0.183, 1.974, 22.487], [0.144, 7.226, 24.446], [0.428, -1.494, 20.291], [8.241, 0.168, 18.974], [7.832, 7.224, 24.493], [5.698, 2.024, 20.331], [5.431, 1.978, 22.481], [7.159, 2.173, 16.488], [2.982, 0.271, 19.325], [0.463, 5.421, 20.343], [6.683, 1.976, 24.067], [2.586, 7.23, 24.49], [5.39, 7.228, 24.434], [4.022, 7.228, 22.96], [9.481, 1.968, 18.865], [9.274, 7.227, 22.971], [2.585, 0.227, 24.489], [4.305, 7.209, 20.617], [2.902, 1.976, 22.672], [6.818, 3.788, 20.48], [9.525, 5.578, 18.884], [4.446, 4.953, 18.628], [2.907, 5.477, 22.68], [1.56, 0.245, 20.762], [4.022, 0.228, 22.96], [6.686, -1.525, 24.066], [0.141, 0.228, 24.448], [9.274, 0.228, 22.972], [1.436, 1.975, 24.07], [5.626, -1.492, 20.348], [1.478, 7.203, 20.293], [8.155, 5.48, 22.675], [5.386, 3.727, 24.437], [1.436, 5.476, 24.071], [5.433, 5.475, 22.479], [0.185, 5.479, 22.486], [4.304, 3.763, 20.874], [2.906, -1.521, 22.673], [9.528, 3.738, 20.737], [5.302, 2.788, 16.097], [1.44, -1.524, 24.072], [9.57, 7.242, 20.886], [5.631, 5.495, 20.28], [9.508, -1.609, 18.804], [9.519, 0.192, 20.734], [4.302, 0.213, 20.886], [0.138, 3.731, 24.438], [8.347, 3.69, 16.91], [7.828, 3.729, 24.49], [4.019, 3.726, 22.962], [2.94, 3.596, 19.374], [5.39, 0.229, 24.434], [6.797, 7.216, 20.775], [1.556, 3.666, 20.818], [8.271, 3.837, 19.03], [6.96, 2.095, 18.623], [8.158, -1.524, 22.681], [0.184, -1.524, 22.491], [5.433, -1.524, 22.48], [8.222, 7.241, 19.402], [9.27, 3.73, 22.966], [0.368, 2.228, 16.365], [8.522, 4.632, 14.138], [5.352, 5.81, 14.642], [7.974, 0.332, 16.881], [7.64, 2.033, 14.533], [3.024, 7.304, 18.719], [7.021, 5.695, 18.705], [8.811, -0.338, 14.291], [0.33, 6.552, 16.581], [4.138, 4.587, 16.388], [5.812, 8.465, 16.493], [5.03, 2.13, 13.479], [1.673, 5.006, 18.641]]}, "run_times": ["melt and quench of 2 cells with the learned potential PET-MAD, 64 runs (157 atoms): 2,016 to 4,639 s each on 4 vCPUs (AMD EPYC, Intel Xeon).", "r²SCAN relaxation, 127 runs (157 atoms): 111 to 1,214 s each on 16 vCPUs (AMD EPYC, Intel Xeon).", "HSE06 single point, 4 runs (157 atoms): 427 to 659 s each on 16 vCPUs (AMD EPYC)."]}